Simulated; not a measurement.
{"material": "amorphous SiO₂/largely crystalline HfO₂ with an oxide layer of 50% C and 50% Gd", "family": "dipole layers between amorphous silica and largely crystalline hafnia", "design": {"dopant": "Gd", "codopant": "C", "share": 50}, "added_cations_1e14_per_cm2": {"C": 3.63, "Gd": 3.63}, "method": "Learned potentials made this structure. NEP89 quenched the two films, and PET-MAD relaxed them, and then, with every mass set to 25 u, melted the middle of the stack at 5000 K, held it at 3200 K for 4.5 ps, cooled it to 1400 K in 9 ps and then to 100 K, and relaxed it. r²SCAN in VASP at 420 eV (PAW, Γ point, dipole correction) then relaxed it for up to 12 steps, towards 0.12 eV/Å. Atoms tagged 0 stayed where the potentials put them, and those tagged 2 moved as one body. A threshold shift is the vacuum step of a blank, which is the same stack with a layer of HfO₂, less this stack's. The learned potential is poor for open 4f shells, so it melted Y in place of Gd, and only the DFT relaxation tells the two apart. There Gd is trivalent, with its 4f electrons held in the core, so their levels are left out of the gap. In trials with C alone, no chain of bonds joined the silica to the hafnia in 12 of 16 cells. The shift of such a cell is that of two separate faces with the oxide between them, and not of a bonded gate stack. About half of the carbon was free CO₂. Our DFT code has no PAW file of Eu, Gd or Yb with 4f in the core, so VASP calculated these cells. The undoped ones are our DFT code's.", "check_against_measurements": "This method missed its check: for six elements, differences between mean shifts were 0.32 V off, where 0.25 was allowed and predicting no change gives 0.44. That supports a large change's direction, and not its size. The other quantities are unchecked. No measured shift was compared for C. Measured with Gd alone, in other stacks: about −0.35 V from a cap of unknown dose, though +0.11 V without the gate's silicon overlayer (Caraveo-Frescas et al., Applied Physics Letters, 2012).", "limits": "There is no silicon channel, gate metal or fixed charge, and the layer was put at the interface by hand. The potentials have no explicit long-range electrostatics. PET-MAD's energies favour large dipoles more than r²SCAN's do, so it probably exaggerates differences between layers. The slab's free faces can set its gap. The melt's height is fixed by an assumed volume for each oxide, which the added thickness mostly repeats.", "note": "This is one small glass. Its step scatters from glass to glass by 0.6 to 1.2 V, depending on the layer, so only the mean of many is a prediction. A state's shares are of its weight inside VASP's PAW spheres, and another division would give other shares.", "zero_of_the_shifts": "The blank only adds HfO₂ to HfO₂, which should shift nothing, yet its vacuum step lies 0.26 ± 0.05 V from that of the stack with no layer, for an unknown cause. So the zero of these shifts is unsure by about that much, and those from the blank were mostly more negative than the measured ones.", "threshold_shift_of_all_cells_V": {"mean": -0.53, "standard_error": 0.09, "cells": 125, "mean_from_the_stack_with_no_layer": -0.276}, "r2SCAN": {"vacuum_step_hafnia_less_silica_eV": -2.282, "slab_gap_eV": 3.874, "highest_filled_state_shares": {"O": 0.94, "Si": 0.0, "Hf": 0.02, "C": 0.0, "Gd": 0.03}, "lowest_empty_state_shares": {"O": 0.15, "Si": 0.0, "Hf": 0.83, "C": 0.0, "Gd": 0.02}, "threshold_shift_V": 0.987, "largest_force_left_eV_per_angstrom": 0.176, "dopants": {"C": {"effective_coordination_number": 2.68, "oxygen_bond_angstrom": 1.258, "share_of_its_oxygens_on_Si": 0.0, "share_of_its_oxygens_on_Hf": 0.55}, "Gd": {"effective_coordination_number": 5.06, "oxygen_bond_angstrom": 2.298, "share_of_its_oxygens_on_Si": 0.17, "share_of_its_oxygens_on_Hf": 0.74}}, "Si_O_Si_bridges": 46, "oxygens_on_one_Si": 4, "O_O_bonds": 0}, "structure_from_the_learned_potentials": {"cell_angstrom": [10.5, 10.5, 30.0], "elements": "O O Si O O O O Si O O O Si O O O Si O Si Si O O O O O O O Si O Si Si O O O Si O O Si O Si O Si O O O O Si O O Si O Si O O O O Si O O Si O O Si Si O O Si Si O Si Si O O O O Hf O O O O O O O O O Hf Hf O Hf Hf O O Hf O Hf O O O Hf O Hf Hf O O O O O O Hf Hf O O O Hf Hf O O Hf O Hf O O Hf O O O Hf O O O O Hf Hf O Hf O O O Hf O O O O Hf Hf C Gd C O C O O Gd O Gd O O O Gd C O O O O O O O", "tags": "1000100110000110010010110010011010101111100110011111001110000100111100112212111222122212111221121121212122212211121212112222122111122211211121211111111111111111111111", "positions_angstrom": [[6.457, 9.221, 9.982], [10.329, 9.98, 5.574], [3.38, 1.358, 6.277], [6.757, 5.049, 8.471], [0.755, 9.307, 10.051], [6.169, 8.656, 5.773], [4.841, 9.188, 7.956], [4.247, 6.481, 13.662], [4.114, 7.384, 12.315], [3.032, 5.545, 5.348], [8.821, 7.913, 5.65], [7.364, 7.682, 6.317], [7.902, 3.769, 6.502], [8.012, 7.212, 10.434], [0.304, 2.786, 10.709], [0.332, 0.782, 6.392], [10.494, 8.426, 7.682], [4.061, 2.13, 9.287], [10.331, 9.633, 8.771], [9.469, 2.91, 8.498], [7.035, 3.504, 13.299], [4.723, 3.605, 9.098], [4.624, 6.271, 9.816], [4.956, 0.853, 9.784], [10.488, 4.592, 6.794], [1.016, 7.548, 5.383], [9.472, 3.435, 10.046], [3.54, 8.05, 6.011], [9.413, 3.357, 6.937], [3.765, 7.358, 10.707], [9.42, 5.075, 9.959], [0.295, 0.471, 7.995], [8.421, 3.007, 11.202], [10.304, 8.426, 6.052], [2.187, 7.132, 10.573], [1.853, 0.997, 5.956], [1.102, 8.197, 11.208], [10.322, 7.225, 11.49], [1.704, 3.529, 10.497], [5.638, 5.7, 13.464], [8.538, 3.717, 12.706], [9.912, 2.078, 6.07], [6.963, 6.157, 6.013], [6.118, 4.608, 11.09], [1.35, 4.601, 9.327], [3.625, 4.202, 6.115], [1.872, 6.428, 7.514], [4.046, 7.583, 14.868], [7.717, 8.424, 9.403], [3.961, 8.929, 10.334], [5.558, 4.912, 9.614], [9.602, 3.179, 13.764], [3.558, 1.579, 7.884], [3.666, 2.724, 5.425], [2.793, 2.364, 10.237], [5.038, 9.752, 9.469], [4.727, 0.808, 14.115], [4.324, 0.111, 5.81], [2.386, 6.914, 6.03], [5.187, 4.408, 6.482], [7.48, 7.823, 7.916], [9.129, 6.214, 11.09], [4.714, 9.126, 6.354], [2.556, 3.998, 7.338], [1.667, 8.932, 12.518], [5.796, 4.291, 12.661], [2.902, 3.928, 13.207], [2.142, 4.32, 11.82], [6.7, 4.818, 6.859], [1.29, 4.928, 7.75], [8.718, 5.348, 12.405], [8.812, 9.614, 9.286], [6.368, 5.689, 24.587], [1.118, 8.443, 22.827], [4.127, 6.846, 16.845], [1.11, 5.715, 22.635], [9.93, 7.75, 14.811], [2.98, 4.335, 20.995], [8.394, 6.905, 17.29], [4.622, 8.445, 22.815], [4.621, 0.47, 22.63], [6.368, 0.439, 24.583], [10.282, 7.091, 19.945], [2.866, 5.69, 24.581], [9.871, 9.563, 23.124], [8.116, 1.726, 24.22], [5.209, 6.245, 18.621], [8.117, 6.975, 24.217], [1.171, 0.175, 20.452], [5.728, 5.886, 16.215], [3.797, 8.54, 17.855], [4.618, 1.728, 24.214], [4.617, 3.194, 22.824], [2.557, 3.136, 18.743], [8.201, 8.637, 19.515], [9.868, 8.128, 24.652], [0.778, 6.859, 17.245], [9.734, 7.985, 18.16], [6.366, 8.13, 24.639], [4.692, 5.361, 20.449], [4.618, 6.98, 24.208], [9.879, 9.858, 21.039], [6.366, 2.88, 24.648], [6.32, 4.198, 21.053], [1.114, 3.191, 22.824], [9.865, 5.686, 24.587], [8.124, 8.44, 22.826], [8.069, 0.157, 20.307], [9.863, 4.31, 23.117], [9.865, 2.878, 24.644], [6.239, 9.884, 20.98], [3.071, 6.777, 20.301], [8.014, 7.055, 20.787], [2.864, 4.311, 23.117], [7.948, 5.566, 19.56], [2.871, 8.13, 24.638], [2.765, 10.401, 17.326], [9.871, 0.438, 24.596], [8.176, 3.518, 20.178], [2.914, 9.779, 20.987], [2.865, 2.879, 24.644], [2.871, 9.562, 23.113], [8.124, 0.464, 22.639], [4.619, 5.715, 22.631], [4.571, 3.435, 18.94], [1.116, 1.726, 24.216], [2.872, 0.438, 24.581], [9.268, 1.801, 20.071], [0.522, 4.854, 16.262], [5.597, 1.74, 16.003], [6.988, 5.589, 17.681], [6.368, 4.311, 23.118], [8.114, 3.187, 22.824], [1.115, 6.977, 24.216], [9.846, 4.442, 21.04], [4.531, 10.29, 16.046], [8.115, 5.714, 22.635], [1.207, 5.746, 20.482], [6.06, 7.067, 20.876], [2.16, 1.936, 17.232], [1.113, 0.468, 22.635], [1.278, 9.88, 18.658], [6.374, 9.563, 23.113], [6.038, 1.987, 17.992], [9.191, 8.55, 14.421], [3.116, 9.534, 13.974], [4.956, 0.792, 15.343], [7.346, 3.604, 18.099], [8.846, 0.464, 17.208], [6.706, 1.821, 20.015], [4.414, 3.465, 12.787], [4.595, 1.507, 20.729], [3.075, 5.397, 13.928], [4.506, 8.516, 20.0], [4.548, 0.73, 18.667], [7.753, 0.61, 17.98], [8.449, 9.361, 14.052], [0.424, 2.749, 15.353], [1.226, 5.753, 16.772], [1.933, 10.008, 15.643], [2.547, 5.584, 16.828], [9.377, 9.793, 17.223], [2.307, 1.818, 20.174], [9.306, 1.414, 16.551], [2.127, 2.889, 14.122], [1.232, 4.538, 18.954]]}, "structure_after_r2SCAN": {"cell_angstrom": [10.5, 10.5, 30.0], "elements": "O O Si O O O O Si O O O Si O O O Si O Si Si O O O O O O O Si O Si Si O O O Si O O Si O Si O Si O O O O Si O O Si O Si O O O O Si O O Si O O Si Si O O Si Si O Si Si O O O O Hf O O O O O O O O O Hf Hf O Hf Hf O O Hf O Hf O O O Hf O Hf Hf O O O O O O Hf Hf O O O Hf Hf O O Hf O Hf O O Hf O O O Hf O O O O Hf Hf O Hf O O O Hf O O O O Hf Hf C Gd C O C O O Gd O Gd O O O Gd C O O O O O O O", "tags": "1000100110000110010010110010011010101111100110011111001110000100111100112212111222122212111221121121212122212211121212112222122111122211211121211111111111111111111111", "positions_angstrom": [[6.454, 9.226, 9.982], [10.329, 9.98, 5.574], [3.38, 1.358, 6.277], [6.757, 5.049, 8.471], [0.769, 9.306, 10.028], [6.169, 8.656, 5.773], [4.841, 9.188, 7.956], [4.24, 6.439, 13.603], [4.02, 7.358, 12.282], [3.032, 5.545, 5.348], [8.821, 7.913, 5.65], [7.364, 7.682, 6.317], [7.902, 3.769, 6.502], [7.965, 7.188, 10.426], [0.295, 2.788, 10.718], [0.332, 0.782, 6.392], [10.494, 8.426, 7.682], [4.058, 2.132, 9.284], [10.331, 9.633, 8.771], [9.469, 2.91, 8.498], [7.037, 3.502, 13.294], [4.723, 3.605, 9.098], [4.628, 6.263, 9.808], [4.949, 0.853, 9.788], [10.488, 4.592, 6.794], [1.016, 7.548, 5.383], [9.463, 3.421, 10.035], [3.54, 8.05, 6.011], [9.413, 3.357, 6.937], [3.737, 7.348, 10.656], [9.394, 5.057, 9.934], [0.295, 0.471, 7.995], [8.393, 2.978, 11.166], [10.304, 8.426, 6.052], [2.165, 7.118, 10.483], [1.853, 0.997, 5.956], [1.064, 8.15, 11.136], [10.294, 7.185, 11.422], [1.695, 3.528, 10.491], [5.649, 5.723, 13.343], [8.529, 3.68, 12.664], [9.912, 2.078, 6.07], [6.963, 6.157, 6.013], [6.157, 4.584, 11.051], [1.339, 4.597, 9.325], [3.625, 4.202, 6.115], [1.872, 6.428, 7.514], [4.02, 7.528, 14.811], [7.708, 8.418, 9.404], [3.962, 8.926, 10.337], [5.563, 4.908, 9.598], [9.609, 3.088, 13.671], [3.558, 1.579, 7.884], [3.666, 2.724, 5.425], [2.783, 2.364, 10.23], [5.037, 9.755, 9.466], [4.803, 0.711, 13.855], [4.324, 0.111, 5.81], [2.386, 6.914, 6.03], [5.187, 4.408, 6.482], [7.48, 7.823, 7.916], [9.085, 6.187, 11.061], [4.714, 9.126, 6.354], [2.556, 3.998, 7.338], [1.578, 8.864, 12.467], [5.817, 4.278, 12.61], [2.926, 3.878, 13.171], [2.15, 4.324, 11.811], [6.7, 4.818, 6.859], [1.29, 4.928, 7.75], [8.713, 5.314, 12.384], [8.818, 9.595, 9.304], [6.187, 5.481, 24.297], [0.937, 8.235, 22.536], [3.983, 6.611, 16.681], [0.929, 5.507, 22.345], [10.282, 7.629, 14.674], [2.836, 4.118, 20.704], [8.335, 6.654, 17.03], [4.441, 8.237, 22.524], [4.44, 0.262, 22.339], [6.188, 0.231, 24.292], [10.078, 6.88, 19.733], [2.685, 5.482, 24.291], [9.69, 9.355, 22.834], [7.936, 1.518, 23.929], [5.107, 6.11, 18.394], [7.936, 6.767, 23.926], [0.978, 0.021, 20.167], [5.563, 5.636, 16.024], [3.619, 8.367, 17.573], [4.437, 1.52, 23.923], [4.436, 2.986, 22.534], [2.389, 3.041, 18.486], [8.039, 8.415, 19.239], [9.687, 7.92, 24.361], [0.727, 6.611, 17.154], [9.613, 7.775, 17.922], [6.185, 7.922, 24.348], [4.544, 5.205, 20.184], [4.437, 6.772, 23.918], [9.708, 9.652, 20.756], [6.185, 2.672, 24.358], [6.126, 3.994, 20.782], [0.933, 2.983, 22.533], [9.684, 5.478, 24.297], [7.943, 8.232, 22.536], [7.906, -0.055, 20.02], [9.682, 4.102, 22.826], [9.684, 2.67, 24.354], [6.112, 9.665, 20.721], [2.893, 6.554, 20.007], [7.846, 6.86, 20.528], [2.684, 4.103, 22.826], [7.763, 5.364, 19.315], [2.69, 7.921, 24.348], [2.63, 10.25, 17.101], [9.69, 0.229, 24.305], [8.008, 3.313, 19.92], [2.709, 9.608, 20.718], [2.684, 2.671, 24.353], [2.69, 9.354, 22.822], [7.943, 0.256, 22.348], [4.438, 5.507, 22.341], [4.42, 3.243, 18.662], [0.935, 1.518, 23.925], [2.692, 0.23, 24.29], [9.108, 1.594, 19.825], [0.453, 4.612, 16.126], [5.576, 1.637, 15.785], [6.894, 5.382, 17.423], [6.187, 4.103, 22.828], [7.934, 2.978, 22.534], [0.934, 6.769, 23.925], [9.639, 4.242, 20.793], [4.375, 10.263, 15.801], [7.934, 5.506, 22.344], [1.03, 5.573, 20.22], [5.894, 6.866, 20.65], [2.024, 1.779, 17.04], [0.932, 0.26, 22.344], [1.105, 9.691, 18.397], [6.194, 9.355, 22.823], [5.893, 1.812, 17.785], [9.647, 8.454, 14.138], [3.128, 9.46, 13.781], [4.925, 0.722, 15.101], [7.202, 3.402, 17.87], [8.679, 0.234, 16.99], [6.555, 1.632, 19.776], [4.439, 3.449, 12.734], [4.385, 1.401, 20.474], [3.11, 5.326, 13.944], [4.364, 8.379, 19.716], [4.43, 0.506, 18.428], [7.582, 0.384, 17.769], [8.985, 9.276, 13.636], [0.424, 2.451, 15.204], [1.148, 5.483, 16.69], [1.8, 9.979, 15.408], [2.476, 5.255, 16.842], [9.187, 9.546, 16.976], [2.127, 1.636, 19.84], [9.162, 1.197, 16.369], [2.183, 2.788, 14.047], [0.944, 4.293, 18.787]]}, "run_times": ["melt and quench of 2 cells with the learned potential PET-MAD, 64 runs (166 atoms): 3,452 to 7,091 s each on 4 vCPUs (AMD EPYC).", "r²SCAN relaxation in VASP, 126 runs (166 atoms): 1,033 to 8,499 s each on 16 vCPUs (AMD EPYC, Intel Xeon).", "HSE06 single point in VASP, 4 runs (166 atoms): 1,476 to 3,916 s each on 16 vCPUs (AMD EPYC)."]}